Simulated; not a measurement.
{"formula": "Ra2LuO3Cl", "space_group": "P4/nmm", "property": "refractive index and optical absorption", "method": {"name": "r²SCAN by independent particles, moved to HSE06's gap, without excitons, local fields, phonons or spin–orbit coupling", "program": "dft", "known_error": "In our tests on 54 crystals with direct gaps over 1.2 eV, it missed the refractive index measured below the gap by 3% on average, while Abbe numbers were about a quarter too high, and absorption near the edge was often only half the measured."}, "notes": ["r²SCAN puts lutetium's filled 4f level too high, so it may form the valence top here or mix into it, where a real crystal's doesn't.", "The remaining notes are on the crystal's structure and ground state.", "Nearly all the compounds of Ra from which the hull is built are copies of like elements' compounds, so a missing competing phase is likelier than usual.", "The gap in r²SCAN is typically 20 to 30% too narrow, by our tests.", "With spin–orbit coupling a gap in r²SCAN is usually too narrow, so it needn't be nearer the real one than the gap without."], "caution": "Some of these results are doubtful; see the notes after them.", "structure": {"origin_choice": 2, "cell": {"a": 4.387, "c": 15.301}, "sites": [["Ra", "2c", 0.25, 0.25, 0.0955], ["Ra", "2c", 0.25, 0.25, 0.3522], ["Lu", "2c", 0.25, 0.25, 0.784], ["O", "2c", 0.25, 0.25, 0.9201], ["O", "4f", 0.75, 0.25, 0.237], ["Cl", "2c", 0.25, 0.25, 0.5775]], "relaxed_in": "r²SCAN", "starting_structure": "a guess, made by putting other elements into a known structure and scaling its cell"}, "values": {"refractive_index_at_long_wavelengths": 1.9, "electronic_permittivity": 3.6, "refractive_index_at_589_nm": 1.93, "refractive_index_at_589_nm_by_polarisation": {"across c": 1.92, "along c": 1.94}, "birefringence_at_long_wavelengths": 0.025, "birefringence_at_589_nm": 0.027, "abbe_number": 44, "onset_of_direct_absorption_at_1_per_μm_eV": 5.58, "onset_above_band_gap_eV": 0.69, "onset_of_direct_absorption_at_10_per_μm_eV": 6.36, "direct_absorption_at_589_nm_per_μm": 0, "efficiency_of_an_ideal_solar_cell_0.5_μm_thick_by_direct_absorption_percent": 0.0}, "ground_state": {"method": "r²SCAN", "program": "dft", "energy_above_hull_meV_per_atom": 0, "magnetic_order": "none"}, "notes_on_the_results": {"notes": ["Every transition is moved up by 1.10 eV, which makes the least direct gap 4.89 eV, as in HSE06. That is also its band gap.", "The transition across r²SCAN's least direct gap, at Γ, is forbidden or nearly so: its Kane energy 2|p|²/m is under 0.01 eV. The first transition at that point whose mean Kane energy is 1 eV or more lies 0.71 eV higher.", "Direct absorption that is under 1 per μm, but can still matter in a thick piece, begins at the least direct gap of 4.89 eV.", "Some polarisation reaches 1 per μm at 5.27 eV, and at 5.60 eV all of them do, a spread of 0.32 eV. By axis, it is first reached at 5.27 eV across c and 5.60 eV along c.", "Up to 12 eV, the mean ε₂, smoothed by 0.1 eV, has peaks of 4.8 at 8.5 eV and 5.6 at 9.7 eV.", "Spin–orbit coupling, which is left out, narrows the least direct gap by 0.07 eV, and may move the onsets by as much.", "The onsets share the error of HSE06's gap. In our tests on crystals other than halides to which it gave 4 to 6 eV, HSE06 missed 14 measured band gaps by 0.4 eV on average, nearly always too narrow, and 28 edges of absorption by as much, either way."]}, "run_times": {"this_property": ["HSE06 single point with band energies (14 atoms, 18 k-points, bands at 3 k-points): 32 s on 16 vCPUs (Intel Xeon).", "r²SCAN single point with independent-particle optics, 2 runs (14 atoms, 64 k-points): 55 s (1 k-point for the optics, 60 empty bands) and 13 min (87 empty bands, k·p interpolation between the k-points) on 4 vCPUs (Intel Xeon).", "Together these used 64 vCPU-minutes."]}}